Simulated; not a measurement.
{"formula": "HfZrO4", "space_group": "P2_1", "property": "point defect", "of": {"defect": "P on O's site", "site": ["O", "2a", 0.428, 0.1387, 0.3662]}, "method": {"name": "HSE06 supercell at one k-point, with the atoms relaxed from where r²SCAN left them after a search in PBEsol, and corrected for its size, with r²SCAN's changes of energy in a larger supercell of 192 atoms", "program": "VASP 6.6.1, with our DFT code for the band gap and the permittivities, and pydefect 0.10.1 for the correction", "known_error": "This sort of defect wasn't checked systematically, but donors' levels deeper than 0.1 eV were 0.3 eV from measured ones on average, and anion vacancies' 0.5 eV; those tests had no larger supercell and no relaxation in the hybrid. This method failed a later check on impurities of many sorts, though it would have passed without the cases in Ge. It missed 11 of 52 measured levels, and we allowed at most a fifth. With each missed one put at a band edge, it was off by 17% of the gap on average, and a guess of mid-gap by 24%. That leaves out 54 more, which it hadn't settled or hadn't been run for. Of the 33 in hosts other than Ge it missed 2, and was off by 9%, against that guess's 24%."}, "notes": ["The remaining notes are on the crystal's structure and ground state.", "The gap in r²SCAN is typically 20 to 30% too narrow, by our tests."], "caution": "Some of these results are doubtful; see the notes after them.", "values": {"host_band_gap_eV": 5.74, "stable_charges": [3, 1, -1], "further_charges_may_be_stable": true, "transition_levels": [{"charges": "+3/+1", "above_valence_band_eV": 2.88, "below_conduction_band_eV": 2.86}, {"charges": "+1/-1", "above_valence_band_eV": 3.32, "below_conduction_band_eV": 2.41}]}, "structure": {"cell": {"a": 5.051, "b": 5.078, "c": 5.267, "beta": 90.03}, "sites": [["Hf", "2a", 0.2324, 0, 0.032], ["Zr", "2a", 0.2341, 0.5011, 0.4687], ["O", "2a", 0.0367, 0.2498, 0.7327], ["O", "2a", 0.0386, 0.7501, 0.7709], ["O", "2a", 0.428, 0.1387, 0.3662], ["O", "2a", 0.4338, 0.6433, 0.133]], "relaxed_in": "r²SCAN", "starting_structure": "an ordered model of a disordered alloy, made by putting other elements into a structure from the Materials Project or the Crystallography Open Database and relaxing it with the learned potential PET-OMat"}, "ground_state": {"method": "r²SCAN", "program": "our DFT code", "energy_above_hull_meV_per_atom": 19, "magnetic_order": "none"}, "notes_on_the_results": {"notes": ["Charges from +3 to −1 were calculated, in a supercell of 96 atoms whose images lie 10.5 Å apart. There, at one mean-value k-point, away from Γ, VASP relaxed 105 defect structures with PBEsol, and then, with r²SCAN, the best at each charge that the defect held. A relaxation stops, often at its first step in the second functional, once it is predicted to gain under 4 meV more in the first or 8 meV in the second, and that gain is counted. One that runs out of steps may have up to 50 meV left. The size correction (after Kumagai and Oba) uses a static permittivity of 20 to 26 by axis. Each of three sites of O had its own search through the charges. The numbers here are for the site O3, on which the defect costs least in r²SCAN, to within 0.05 eV, at a charge of +1. Of the four sites that O has, only three were calculated.", "VASP then relaxed the perfect cell and five of the defect's structures in HSE06, on the same lattice. The perfect cell's atoms moved by up to 0.03 Å, which gained 0.05 eV, and the defect's structures were given the same moves beforehand. The valence-band top is the perfect cell's highest level, moved by r²SCAN's step from its k-point to the true top. The gap of 5.74 eV is HSE06's by our DFT code on r²SCAN's structure, plus the 0.03 eV by which relaxing widened it at the cell's k-point. These values leave out spin–orbit coupling, which narrows the ground state's gap by 0.03 eV.", "With r²SCAN, VASP also relaxed the states that are stable or nearly so in a larger supercell, of 192 atoms whose images lie 14.3 Å apart, and corrected them likewise. That changed their energies by +0.14 eV at +3, 0.00 eV at +2, +0.03 eV at +1, +0.01 eV at 0 and +0.01 eV at −1. HSE06 wasn't run in that cell, and its energies at those charges are given the same changes.", "As the Fermi level rises through the gap, the defect's charge goes from +3 to +1, then −1. (+3/+1) lies 2.88 eV above the valence-band top and 2.86 eV below the conduction-band bottom. It takes more than one electron at once (negative U), and there the charge +2 lies 0.44 eV higher. (+1/−1) lies 3.32 eV above the valence-band top and 2.41 eV below the conduction-band bottom. It takes more than one electron at once (negative U), and there the charge 0 lies 0.20 eV higher.", "Counting from the valence-band top, the study from r²SCAN's energies, in HSE06's gap of 5.71 eV on r²SCAN's structure, has (+3/+1) at 2.75 eV; (+1/−1) at 3.20 eV.", "At a charge of −1, it has 3 Zr at 2.37 to 2.78 Å, 1 Hf at 2.42 Å and 5 O at 2.63 to 2.84 Å, where O had 2 Zr at 2.04 to 2.14 Å, 1 Hf at 2.14 Å and 5 O at 2.53 to 3.00 Å, and lies 0.6 Å off the site. At a charge of +1, it has 1 O at 1.72 Å, where O had 2 Zr at 2.04 to 2.14 Å and 1 Hf at 2.14 Å (of which 1 Hf is now 2.54 Å away and 2 Zr are now 2.46 to 2.55 Å away), and lies 0.8 Å off the site. At a charge of +3, it has 2 O at 1.65 Å, where O had 2 Zr at 2.04 to 2.14 Å and 1 Hf at 2.14 Å (of which 1 Hf is now 2.35 Å away and 2 Zr are now 2.48 to 3.40 Å away), and lies 1.1 Å off the site.", "The defect's own relaxation in HSE06 gained 0.03 eV at +3, 0.04 eV at +2, 0.04 eV at +1, 0.03 eV at 0 and 0.03 eV at −1.", "The following capture's numbers are only for information, and aren't settled, since one of its two states isn't counted as stable. At a charge of −1 the defect can capture a hole from the valence-band top, which frees 3.12 eV. The atoms then move, by 2.2 amu^½ Å in mass-weighted distance, and give 0.89 eV to phonons, so the emission peaks at 2.23 eV. Of that relaxation, 0.31 eV is the correction for the cell's size, mostly for the ions' polarisation beyond it. The motion and its forces are only those within the cell. By the forces that set off that motion, the phonons' mean energy is 60 meV, and so the Huang–Rhys factor is 15. That makes the band 0.54 eV wide at half its height in the cold, and 0.60 eV at 300 K. The two states' parabolas cross 1.4 eV up, which is the classical barrier to capture without light. Any error in HSE06's gap passes into these energies. This capture is at the level (0/−1), 3.12 eV above the valence-band top and 2.61 eV below the conduction-band bottom. That isn't among the levels above, since the state at a charge of 0 misses being stable by 0.20 eV where it comes nearest. In that state, with one unpaired electron and 50% of the atoms' spin on one P, it has 3 Zr at 2.39 to 2.89 Å, 1 Hf at 2.48 Å and 5 O at 2.61 to 2.83 Å, where O had 2 Zr at 2.04 to 2.14 Å, 1 Hf at 2.14 Å and 4 O at 2.53 to 3.00 Å, and lies 0.5 Å off the site.", "The levels on the other sites are only for information, and are from r²SCAN's energies in the first supercell, counted from HSE06's valence-band top. On O1 it costs 0.19 eV less in mid-gap, and has (+3/+1) at 3.19 eV; (+1/−1) at 3.36 eV. On O2 it costs 0.07 eV more in mid-gap, and has (+3/+1) at 3.08 eV; (+1/−1) at 3.35 eV.", "No charge more positive than +3 was calculated, though it may reach one, so a level may be missing. Only the nearest neighbours are listed, so longer bonds may be left out. An element's sites are numbered in the order in which the structure lists them.", "HSE06 often makes so wide a gap too narrow, by a few tenths of an eV or, in the widest, by over 2 eV, so levels may lie further from one edge or both than is given, and one just inside the true gap may be missed.", "The functionals r²SCAN, HSE06 and DD-RSH-CAM agree that this defect can turn positive (a donor level) or negative (an acceptor level), and that it is stable at a charge of +3, +1 and −1. A level counts here however deep it is, and needn't dope the crystal. Further charges may be stable in each. Of the levels that can be compared, (+3/+1) differs most: r²SCAN, HSE06 and DD-RSH-CAM put it 48%, 50% and 53% of the way up their gaps, and differ by 5% of the gap. These results aren't independent: each hybrid starts from r²SCAN's structures and spins and tries no other charge, and r²SCAN takes HSE06's band edges."]}, "run_times": {"this_property": ["Our DFT code, r²SCAN single point (12 atoms, 90 k-points): 17 s on 4 vCPUs (Intel Xeon Platinum 8488C).", "Our DFT code, HSE06 single point with band energies (12 atoms, 36 k-points, bands at 9 k-points): 2.0 min on 16 vCPUs (AMD EPYC).", "Our DFT code, r²SCAN single point with band energies (12 atoms, 128 k-points, bands at 4 k-points): 21 s on 4 vCPUs (Intel Xeon).", "Our DFT code, r²SCAN DFPT Γ-point phonons, permittivity and Born charges with their ground state (12 atoms, 90 k-points, further k-points of its own for the field's response): 1.8 min on 4 vCPUs (Intel Xeon 6975P-C).", "pydefect, finite-size charge corrections, 116 runs: 1 to 4 s each on 4 vCPUs, summing to 4.3 min.", "Its runs, timed or not, include those on the perfect crystal, and the semilocal search for the defect's structures."]}}